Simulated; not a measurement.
{"film": "amorphous In–Ga–Zn oxide (In:Ga:Zn = 1:3:6)", "defect": "one H in an oxygen vacancy", "method": "Plane-wave PAW DFT in VASP 6.6.1, with the potentials In_d, Ga_d_GW, Zn, O and H, at 450 eV, in a periodic amorphous cell of about 72 metal atoms, made self-consistent at the one k-point (¼, ¼, ¼). Each run begins with a rough one in PBEsol, which in a charged cell gives a BRMIX warning, as it starts from neutral atoms. Every run is a single point at a structure that r²SCAN relaxed in our DFT code, in a cell that a learned potential had quenched. A defect's structure is a minimum from a search about one site. It needn't be the lowest there, nor its charge the stable one. The cell has one defect for about 100 O, and a uniform background cancels any charge. Its O are matched to the perfect film's by the least movement, which also names any vacant site, and a distance from the defect is from the nearest of that site and its H. r²SCAN and LAK are meta-GGAs, and HSE06 is a screened hybrid. A quadrupole coupling, as NMR sees it, is C_Q = eQV_zz/h, where V_zz is the largest principal value in size of the electric field gradient at the nucleus, with the atoms at rest and no spin. η is that tensor's asymmetry, from 0 to 1, and near 1 the sign of C_Q means little. Q is 2.85783 for ²H, −25.58 for ¹⁷O, 772 for ¹¹⁵In, 107 for ⁷¹Ga and 122 for ⁶⁷Zn, in mb (Pyykkö, Mol. Phys. 116, 1328, 2018), the last good to 8%. The cores are frozen, so their polarisation is left out. The atoms described are any H, any hydroxyl's O, the nearest metal to any H on metal and, where electrons are trapped, the nearby metal or pair of metals whose spheres gain most s electrons in r²SCAN. Beside an H, those must also match the metals that hold the electrons in our DFT code. If that leaves no O or no metal, the most changed one is added, which is that within 4 Å whose 1s level the defect moves most, up or down. In, Ga and Zn count as bonded to O within 2.65, 2.35 and 2.5 Å, and to H within 2.45, 2.2 and 2.25, and H to O within 1.3.", "film's_making": "The film is modelled by 8 cubic, periodic and stoichiometric cells of 154 atoms, with no surface and no hydrogen of their own. A learned potential cooled each from a melt, at 10 K/ps from 1,900 to 700 K, at no pressure. r²SCAN relaxed the cells to zero pressure, though a cube keeps a shear stress of about 1 GPa, and aged them: it put a vacancy (neutral, and +2) or a proton at each O, or a hydride beside each metal atom, relaxed, undid that and relaxed again, and kept any form that was over 0.04 eV lower with no O–O or metal–metal bond. A wider search can still find lower ones. A sputtered or ALD film isn't made so, and its structure may differ.", "known_errors": "Against PySCF's r²SCAN with all electrons in 11 small molecules, the gradients at In, Ga and Zn were on average 10 to 12% too small with the usual potentials, and 2 to 4% with semicore ones, which free the next s and p shells. With either they were about 4% too small at O, and 3% too large at H. In four cells of amorphous InGaZnO₄, semicore potentials raised In's by 10%, Ga's by 9% and Zn's by 4%. No value here is corrected for that. In five defects' cells with the usual potentials, a cutoff of 600 eV or four k-points moved an element's in r²SCAN by under 1% on average. No larger cell was tried, and no second code has repeated a film.", "lab_check": "Against seven measured couplings of Zn, Ga and O in crystalline oxides and hydroxides, r²SCAN's median miss was 20%, which misses our bar of 15%, LAK's 20% and HSE06's 18%. r²SCAN's were 20 to 26% too small at three Ga, 43% at the one Zn, and up to 17% too large at three O. With semicore potentials, which we tried afterwards, its median miss was 18%. We found none at In or H, or in a film.", "series": "Quadrupole couplings: single H atoms in oxygen vacancies in amorphous In–Ga–Zn oxide (In:Ga:Zn = 1:3:6)", "cell": {"name": "cell 3, site 127", "atoms_with_no_defect": "In7 Ga21 Zn42 O84", "side_Å": 12.53, "film's_density_g/cm³": 5.44}, "charge": "−1", "hydrogen_is": "H on metal", "metals_about_the_vacant_site_in_the_perfect_film": "InZn2", "atoms_within_4_Å_of_the_defect_or_described_below,_by_their_numbers_in_this_cell,_xyz_in_Å": "the vacant site: -0.33 0.13 -0.18; H 153: 0.00 0.00 0.00; In 2: 1.35 -0.60 0.90; Zn 65: 0.11 1.52 -1.30; O 90: -1.81 0.89 -1.10; O 136: 1.61 -2.06 -0.90; Zn 48: -2.44 -0.85 -1.72; Zn 53: -2.89 1.00 0.62; O 151: 0.80 2.76 0.05; O 139: 0.40 1.23 2.58; Zn 61: 0.79 -1.21 -2.57; O 93: 1.66 0.60 -2.43; O 82: -2.31 -0.36 2.04; O 150: -0.12 -2.62 1.56; O 96: 3.08 0.43 0.18; Zn 28: -1.91 -2.15 1.31; Ga 20: -0.18 2.73 1.60; O 146: -1.01 -1.75 -2.74; O 72: -2.02 2.59 1.53; Zn 43: 0.50 -3.44 -0.17; O 128: -2.71 -2.46 -0.54; Zn 50: -1.00 0.20 3.47; O 87: -0.67 2.77 -2.64; O 81: 2.31 -1.30 2.55; Ga 18: 3.46 0.28 -1.59; In 1: -2.81 2.63 -1.97; Zn 38: -4.92 0.97 -0.82", "about_this_form": ["A wider search in r²SCAN has since found a lower form at this site and charge.", "In r²SCAN this form's highest filled level lies over the conduction edge or within 0.3 eV of it, so in a larger cell the band may take its electrons.", "Its H is bonded as at charge +1, and metals nearby trap the two further electrons. Except in Ga-rich films with no In, such forms nearly always lie over their site's form at +1 in HSE06, even with the Fermi level at the conduction edge."], "nuclei": [{"nucleus": "²H of atom 153", "is": "an H on metal", "neighbours_(and_how_many_O_each_metal_has)": "In at 1.73 Å (4 O), Zn at 2.00 Å (4 O); nearest O at 2.29 and 2.77 Å", "C_Q_MHz": {"r²SCAN": 0.058, "LAK": 0.06, "HSE06": 0.058}, "η": {"r²SCAN": 0.18, "LAK": 0.17, "HSE06": 0.2}}, {"nucleus": "¹⁷O of atom 87", "is": "the most changed O within 4 Å", "neighbours_(and_how_many_O_each_metal_has)": "Zn at 1.88 Å (3 O), Zn at 1.97 Å (4 O), Zn at 1.99 Å (4 O), In at 2.25 Å (6 O)", "from_the_defect_Å": 3.62, "in_the_perfect_film": "Zn at 1.92 Å (3 O), Zn at 1.98 Å (4 O), Zn at 2.02 Å (4 O), In at 2.14 Å (5 O)", "moved_from_there_Å": 0.29, "in_the_perfect_film_in_r²SCAN": {"C_Q_MHz": -1.8, "η": 0.85}, "C_Q_MHz": {"r²SCAN": -1.61, "LAK": -1.51, "HSE06": -1.73}, "η": {"r²SCAN": 0.88, "LAK": 0.86, "HSE06": 0.87}}, {"nucleus": "¹¹⁵In of atom 2", "is": "the nearest metal to an H on metal", "neighbours": "O at 2.03, 2.14, 2.34 and 2.59 Å; H at 1.73 Å; nearest metal Zn at 3.16 Å", "from_the_defect_Å": 1.73, "in_the_perfect_film": "O at 2.05, 2.06, 2.18, 2.26 and 2.44 Å; nearest metal Zn at 3.09 Å", "moved_from_there_Å": 0.11, "in_the_perfect_film_in_r²SCAN": {"C_Q_MHz": -374, "η": 0.41}, "C_Q_MHz": {"r²SCAN": -537, "LAK": -533, "HSE06": -564}, "η": {"r²SCAN": 0.5, "LAK": 0.5, "HSE06": 0.5}}, {"nucleus": "⁶⁷Zn of atom 38", "is": "a metal with a share of the trapped electrons", "neighbours": "O at 1.94, 2.02 and 2.49 Å; nearest metal Zn at 2.49 Å", "from_the_defect_Å": 4.71, "in_the_perfect_film": "O at 1.92, 1.95, 1.98 and 2.12 Å; nearest metal In at 2.86 Å", "moved_from_there_Å": 0.58, "s_electrons_gained_in_r²SCAN": 0.1, "in_the_perfect_film_in_r²SCAN": {"C_Q_MHz": 27.6, "η": 0.56}, "C_Q_MHz": {"r²SCAN": 34.7, "LAK": 35.6, "HSE06": 35.8}, "η": {"r²SCAN": 0.47, "LAK": 0.49, "HSE06": 0.5}}, {"nucleus": "⁶⁷Zn of atom 53", "is": "a metal with a share of the trapped electrons", "neighbours": "O at 2.03, 2.03 and 2.05 Å; nearest metal Zn at 2.49 Å", "from_the_defect_Å": 2.82, "in_the_perfect_film": "O at 1.93, 1.95, 1.96 and 1.97 Å; nearest metal Ga at 2.92 Å", "moved_from_there_Å": 0.97, "s_electrons_gained_in_r²SCAN": 0.08, "in_the_perfect_film_in_r²SCAN": {"C_Q_MHz": 13.0, "η": 0.41}, "C_Q_MHz": {"r²SCAN": -11.2, "LAK": -12.0, "HSE06": -12.1}, "η": {"r²SCAN": 0.91, "LAK": 0.85, "HSE06": 0.86}}], "other_atoms_within_4_Å": {"columns": "the atom (and its neighbours), its distance from the defect in Å, C_Q in MHz in the perfect film in r²SCAN, the same here in r²SCAN, LAK and HSE06, and η here in r²SCAN", "rows": ["Zn 65 (4 O and 1 H, was 4 O) 1.83 15.8 -10.9 -10.9 -11.2 0.57", "O 90 (InZn3) 1.89 -2.09 -1.82 -1.78 -1.96 0.82", "O 136 (In2Zn2) 2.76 -2.70 -2.11 -1.97 -2.35 0.75", "Zn 48 (4 O) 2.79 -17.4 17.1 17.6 17.5 0.17", "O 151 (GaZn2) 2.87 4.61 5.44 5.00 5.62 0.34", "O 139 (GaZn2) 2.89 2.28 2.22 2.04 2.31 0.54", "Zn 61 (4 O) 2.95 -19.4 -18.9 -19.2 -19.7 0.16", "O 93 (Ga2Zn2) 3.01 -1.95 1.93 1.85 2.04 0.81", "O 82 (GaZn3) 3.02 1.40 0.81 0.78 0.84 0.27", "O 150 (InGaZn2) 3.05 -2.11 -2.28 -2.18 -2.38 0.21", "O 96 (InGaZn) 3.11 5.23 5.25 4.91 5.46 0.56", "Zn 28 (4 O) 3.15 19.5 22.2 22.5 22.5 0.65", "Ga 20 (4 O) 3.15 9.1 -8.5 -8.6 -9.0 0.39", "O 146 (GaZn2) 3.25 5.81 5.19 4.88 5.34 0.31", "O 72 (Ga2Zn) 3.44 5.22 5.06 4.71 5.25 0.76", "Zn 43 (4 O) 3.48 24.4 24.7 25.1 25.1 0.51", "O 128 (GaZn3) 3.54 -2.24 2.47 2.38 2.54 0.79", "Zn 50 (4 O) 3.61 14.3 15.4 15.7 15.7 0.52", "O 81 (In2Zn2) 3.68 2.25 2.41 2.27 2.57 0.78", "Ga 18 (4 O) 3.82 24.1 25.3 25.6 26.2 0.60", "In 1 (6 O, was 5 O) 3.95 258 259 258 274 0.40"]}, "run_times": ["r²SCAN ground state, with core levels and field gradients, in VASP, 2 runs (154 atoms): 355 to 446 s each on 16 vCPUs (AMD EPYC, Intel Xeon).", "LAK ground state, with core levels and field gradients, in VASP (154 atoms): 536 s on 16 vCPUs (AMD EPYC).", "HSE06 ground state, with core levels and field gradients, in VASP (154 atoms): 1,847 s on 16 vCPUs (AMD EPYC)."]}